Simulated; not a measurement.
{"formula": "PdSi2P3", "space_group": "Imm2", "property": "Bader charges", "method": {"name": "r²SCAN, with Bader's analysis of the density", "program": "our DFT code", "known_error": "In our tests on over 100 crystals, our DFT code's and VASP's mean charges of an element differed by 0.01 e in the median, and by about 0.3 e at most, in perchlorates, where our DFT code's match a calculation with all the electrons."}, "notes": ["Sites are numbered by element in the order of the structure's list, and are given only where an element's atoms differ by 0.05 e or more.", "A Bader charge is not an oxidation state: in a salt it's usually smaller, and in an alloy it also counts how the atoms share the space.", "Our own script averages the atoms' charges, and gives any maximum of the density on a bond between two like atoms of a non-metal or metalloid to those atoms.", "Electrons between the atoms, as in an electride, count as an atom's unless the density has a maximum there."], "values": {"mean_charges_e": {"Pd": -0.13, "Si": 2.06, "P": -1.33}, "charges_of_unlike_sites_e": {"P1": -0.96, "P2": -1.51}, "mean_basin_volumes_Å3": {"Pd": 20.2, "Si": 8.9, "P": 24.0}}, "structure": {"cell": {"a": 3.547, "b": 11.308, "c": 5.483}, "sites": [["Pd", "2a", 0, 0, 0], ["Si", "4d", 0, 0.3325, 0.0135], ["P", "2b", 0, 0.5, 0.2357], ["P", "4d", 0, 0.1706, 0.2591]], "relaxed_in": "r²SCAN", "starting_structure": "a calculated one, made by putting other elements into a structure from the Materials Project or the Crystallography Open Database and relaxing it with the learned potential PET-OMat"}, "ground_state": {"method": "r²SCAN", "program": "our DFT code", "energy_above_hull_meV_per_atom": 20, "magnetic_order": "none"}, "run_times": {"this_property": ["Our DFT code, r²SCAN single point with Bader charges (6 atoms, 960 k-points): 20 s on 4 vCPUs (AMD EPYC)."]}}